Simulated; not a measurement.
{"formula": "BaPt3GeP", "space_group": "Cmcm", "property": "Bader charges", "method": {"name": "r²SCAN, with Bader's analysis of the density", "program": "our DFT code", "known_error": "In our tests on over 100 crystals, our DFT code's and VASP's mean charges of an element differed by 0.01 e in the median, and by about 0.3 e at most, in perchlorates, where our DFT code's match a calculation with all the electrons."}, "notes": ["Sites are numbered by element in the order of the structure's list, and are given only where an element's atoms differ by 0.05 e or more.", "A Bader charge is not an oxidation state: in a salt it's usually smaller, and in an alloy it also counts how the atoms share the space.", "Our own script averages the atoms' charges, and gives any maximum of the density on a bond between two like atoms of a non-metal or metalloid to those atoms.", "Electrons between the atoms, as in an electride, count as an atom's unless the density has a maximum there.", "The values leave out spin–orbit coupling."], "values": {"mean_charges_e": {"Ba": 1.42, "Pt": -0.68, "Ge": 0.4, "P": 0.22}, "charges_of_unlike_sites_e": {"Pt1": -0.92, "Pt2": -0.56}, "mean_basin_volumes_Å3": {"Ba": 26.2, "Pt": 25.2, "Ge": 16.3, "P": 13.9}}, "structure": {"cell": {"a": 6.636, "b": 12.642, "c": 6.292}, "sites": [["Ba", "4c", 0, 0.2481, 0.25], ["Pt", "4c", 0, 0.7564, 0.25], ["Pt", "8e", 0.2874, 0, 0], ["Ge", "4c", 0, 0.9479, 0.25], ["P", "4c", 0, 0.5785, 0.25]], "relaxed_in": "r²SCAN", "starting_structure": "a calculated one from the Alexandria database"}, "ground_state": {"method": "r²SCAN", "program": "our DFT code", "energy_above_hull_meV_per_atom": 62, "magnetic_order": "none"}, "run_times": {"this_property": ["Our DFT code, r²SCAN single point with Bader charges (12 atoms, 320 k-points): 58 s on 4 vCPUs (AMD EPYC)."]}}